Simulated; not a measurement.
{"formula": "Ag3InTiTe4", "space_group": "P-43m", "property": "band gap", "method": {"name": "HSE06, without phonons or spin–orbit coupling, but for the values that name the coupling", "program": "dft", "known_error": "In our tests on nine compounds of Cu with an early transition metal, HSE06 was usually too wide, by 0.3 eV on average, and in two such oxides of Ag it was within 0.25."}, "notes": ["HSE06's band edges were sought on its k-mesh, at points where the ground state's bands lie at or near their edges, and where its own levels pointed to a narrower gap. So a place that symmetry doesn't fix is usually taken from those bands, and is only rough.", "The change that spin–orbit coupling makes to the gap is from HSE06 made self-consistent with it.", "Coordinates of k are in the reciprocal axes of the conventional cell."], "structure": {"cell": {"a": 6.628}, "sites": [["Ag", "3c", 0, 0.5, 0.5], ["In", "1a", 0, 0, 0], ["Ti", "1b", 0.5, 0.5, 0.5], ["Te", "4e", 0.2698, 0.2698, 0.2698]], "relaxed_in": "r²SCAN+rVV10", "starting_structure": "a calculated one from the Open Quantum Materials Database"}, "values": {"band_gap_eV": 1.85, "gap_type": "indirect", "valence_top_at": "R", "conduction_bottom_at": "near k = (0.5, 0.13, 0)", "least_direct_gap_eV": 1.9, "least_direct_gap_at": "near k = (0.5, 0.13, 0)", "band_gap_with_spin_orbit_eV": 1.65, "least_direct_gap_with_spin_orbit_eV": 1.8}, "ground_state": {"method": "r²SCAN+rVV10", "program": "dft", "energy_above_hull_meV_per_atom": 150, "band_gap_eV": 1.31, "band_gap_with_spin_orbit_eV": 1.2, "magnetic_order": "none"}, "run_times": {"this_property": ["HSE06 single point with band energies, 3 runs (9 atoms): from 14 s (3×3×3 k-mesh, bands at 2 k-points) to 22 s (54 k-points, bands at 4 k-points) on 16 vCPUs (AMD EPYC), summing to 56 s.", "HSE06+SOC single point with band energies (9 atoms, 3×3×3 k-mesh, bands at 2 k-points): 63 s on 32 vCPUs (AMD EPYC).", "Together these used 49 vCPU-minutes."]}}